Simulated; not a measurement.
{"film": "amorphous In–Ga–Zn oxide (In:Ga:Zn = 1:1:2)", "defect": "an oxygen vacancy", "method": "Plane-wave PAW DFT in VASP 6.6.1, with the potentials In_d, Ga_d_GW, Zn, O and H, at 450 eV, in a periodic amorphous cell of about 72 metal atoms, made self-consistent at the one k-point (¼, ¼, ¼). Each run begins with a rough one in PBEsol, which in a charged cell gives a BRMIX warning, as it starts from neutral atoms. Every run is a single point at a structure that r²SCAN relaxed in our DFT code, in a cell that a learned potential had quenched. A defect's structure is a minimum from a search about one site. It needn't be the lowest there, nor its charge the stable one. The cell has one defect for about 100 O, and a uniform background cancels any charge. Its O are matched to the perfect film's by the least movement, which also names any vacant site, and a distance from the defect is from the nearest of that site and its H. The O K edge is the absorption of X-rays by one O's 1s electron, in the dipole approximation, as the mean of three polarisations. The cell is made self-consistent, without spin, with a whole 1s electron or half of one taken from that O and from the cell, in the meta-GGA r²SCAN or LAK. With that density held, the empty levels are found at four special k-points. A line's energy is its level, plus the cost in total energy of the whole hole in the same functional, plus one constant for each method, which puts crystalline ZnO's highest peak at 537.6 eV, the median of seven published spectra, which span 1.1 eV. Lines are Gaussians, 1 eV wide at half height, and there are no vibrations or excitations of a second electron. Everything is for 528 to 548 eV. The edge is where the cross-section first reaches 0.25 Mb, the mean energy is weighted by it, and a peak is a maximum that stands out by 3% of the highest. An initial-state shift is the depth of r²SCAN's 1s level with no hole, less the mean in the perfect cell. For that, the levels of the half of the atoms that lie furthest from the defect are aligned with the perfect cell's. The O is the hydroxyl's, or at a vacancy the one within 4 Å whose level the vacancy changes most, up or down. It's compared with the O at the same site of the perfect film. A film's spectrum would be the mean over all its O. The initial-state shifts aren't corrected for the charged defect's periodic images or background. In, Ga and Zn count as bonded to O within 2.65, 2.35 and 2.5 Å, and to H within 2.45, 2.2 and 2.25, and H to O within 1.3.", "film's_making": "The film is modelled by 8 cubic, periodic and stoichiometric cells of 162 atoms, with no surface and no hydrogen of their own. A learned potential cooled each from a melt, at 30 K/ps from 1,900 to 700 K, at no pressure. Most compositions were cooled more slowly, but those like this one then tend to crystallise. r²SCAN relaxed the cells to zero pressure, though a cube keeps a shear stress of about 1 GPa, and aged them: it put a vacancy (neutral, and +2) or a proton at each O, or a hydride beside each metal atom, relaxed, undid that and relaxed again, and kept any form that was over 0.04 eV lower with no O–O or metal–metal bond. A wider search can still find lower ones. A sputtered or ALD film isn't made so, and its structure may differ.", "known_errors": "At three sites in r²SCAN with a whole hole, a 3×3×3 mesh in place of the four k-points changed the cross-section by 1% on average, and moved the edge and peaks by at most 0.1 eV, though a faint peak can come or go. No larger cell was tried, and no second code has repeated a spectrum.", "lab_check": "Six measured peaks of crystalline β-Ga₂O₃, In₂O₃ and Mg(OH)₂ were compared with our nearest ones. On the scale that we had fixed beforehand, from the highest peaks of ZnO and MgO, r²SCAN's with a whole hole were 1.0 eV off on average, or 30% of the peaks' spacing, which misses our bar of 15%. That matched different peaks of MgO, so after seeing the spectra we set the scale here on ZnO alone. On it the miss is 0.5 eV (15%) with a whole hole in either functional, which is no fresh test. Half a hole does as well on the oxides, but gives no separate first peak in the hydroxide. The heights weren't checked, and we found no measured spectrum of a film like these or of a defect.", "series": "O K edges: oxygen vacancies in amorphous In–Ga–Zn oxide (In:Ga:Zn = 1:1:2)", "cell": {"name": "cell 3, site 109", "atoms_with_no_defect": "In18 Ga18 Zn36 O90", "side_Å": 12.61, "film's_density_g/cm³": 5.67}, "charge": "+2", "metals_about_the_vacant_site_in_the_perfect_film": "In2Zn2", "atoms_within_4_Å_of_the_defect_or_described_below,_by_their_numbers_in_this_cell,_xyz_in_Å": "the vacant site: 0.00 0.00 0.00; Zn 63: 1.90 0.41 -0.35; O 158: 0.95 -1.09 -1.40; O 157: 1.09 1.93 0.61; In 7: -0.25 1.29 1.97; In 16: -1.60 -0.52 -1.77; O 135: -1.45 1.58 -1.55; O 116: 2.45 -1.03 1.14; Zn 50: 1.06 -2.34 1.55; O 147: -3.09 -0.39 0.16; O 143: -1.62 -0.07 2.74; O 74: 0.12 -3.23 0.27; Ga 22: 0.05 2.46 -2.29; O 124: 1.59 1.56 -2.57; Ga 29: 1.24 -2.95 -1.20; O 153: -1.93 2.51 1.31; Zn 61: 1.49 -0.36 -3.16; O 127: -1.77 -2.62 -1.64; Zn 65: -2.67 -1.50 1.87; O 125: -0.59 -0.27 -3.73; O 128: 0.96 0.78 3.58; Zn 42: -3.49 1.38 0.82; O 160: 3.74 0.85 -0.62", "about_this_form": ["A wider search in r²SCAN has since found a lower form at this site and charge.", "The film doesn't go back once this defect is undone, so its changes include a lasting rearrangement."], "O": "atom 158", "is": "the most changed O within 4 Å", "neighbours_(and_how_many_O_each_metal_has)": "Ga at 1.89 Å (4 O), Zn at 1.97 Å (5 O), Zn at 2.06 Å (4 O), In at 2.63 Å (6 O)", "from_the_defect_Å": 2.02, "in_the_perfect_film": "Ga at 1.81 Å (4 O), Zn at 1.93 Å (5 O), Zn at 2.00 Å (4 O)", "moved_from_there_Å": 1.06, "initial-state_shift_in_r²SCAN_eV": 0.35, "of_which_the_change_from_the_perfect_film_eV": 0.93, "absorption_in_the_perfect_film": {"cross-section_in_Mb_at_every_0.5_eV_from_528_eV": {"r²SCAN, whole hole": "0.00 0.00 0.00 0.00 0.00 0.01 0.03 0.10 0.21 0.36 0.55 0.68 0.69 0.77 1.02 1.17 1.16 1.15 1.05 0.82 0.66 0.63 0.61 0.51 0.45 0.52 0.62 0.58 0.41 0.27 0.22 0.22 0.22 0.23 0.23 0.25 0.32 0.37 0.35 0.35 0.38", "r²SCAN, half a hole": "0.00 0.00 0.00 0.00 0.01 0.03 0.07 0.12 0.19 0.31 0.46 0.55 0.61 0.73 0.93 1.08 1.26 1.38 1.28 1.06 0.95 0.92 0.78 0.63 0.63 0.76 0.86 0.75 0.50 0.37 0.31 0.28 0.27 0.26 0.27 0.33 0.38 0.37 0.37 0.41 0.43", "LAK, whole hole": "0.00 0.00 0.00 0.00 0.00 0.01 0.04 0.11 0.23 0.37 0.55 0.66 0.67 0.77 1.03 1.15 1.13 1.11 0.99 0.77 0.64 0.62 0.59 0.50 0.44 0.49 0.58 0.55 0.40 0.26 0.22 0.21 0.21 0.22 0.23 0.25 0.31 0.35 0.34 0.33 0.37"}, "peaks_in_eV_(and_Mb)": {"r²SCAN, whole hole": "535.6 (1.18), 541.1 (0.62)", "r²SCAN, half a hole": "536.5 (1.38), 541.0 (0.87)", "LAK, whole hole": "535.5 (1.16), 541.2 (0.59)"}, "edge_eV": {"r²SCAN, whole hole": 532.14, "r²SCAN, half a hole": 532.26, "LAK, whole hole": 532.09}, "mean_energy_eV": {"r²SCAN, whole hole": 538.36, "r²SCAN, half a hole": 538.7, "LAK, whole hole": 538.31}}, "absorption_with_the_defect": {"cross-section_in_Mb_at_every_0.5_eV_from_528_eV": {"r²SCAN, whole hole": "0.00 0.00 0.00 0.00 0.00 0.01 0.04 0.15 0.45 0.78 0.84 0.79 0.84 0.86 0.90 0.96 0.89 0.74 0.70 0.71 0.69 0.65 0.65 0.61 0.51 0.42 0.38 0.39 0.40 0.35 0.31 0.30 0.32 0.35 0.36 0.35 0.35 0.37 0.38 0.40 0.41", "r²SCAN, half a hole": "0.00 0.00 0.00 0.00 0.01 0.05 0.11 0.24 0.44 0.65 0.77 0.83 0.86 0.87 1.00 1.15 1.06 0.92 0.85 0.84 0.85 0.87 0.85 0.79 0.67 0.56 0.51 0.53 0.48 0.40 0.37 0.38 0.40 0.41 0.40 0.40 0.41 0.41 0.42 0.42 0.44", "LAK, whole hole": "0.00 0.00 0.00 0.00 0.00 0.02 0.06 0.20 0.55 0.82 0.78 0.74 0.83 0.85 0.88 0.91 0.83 0.70 0.67 0.68 0.67 0.63 0.63 0.59 0.50 0.41 0.37 0.38 0.39 0.35 0.30 0.30 0.32 0.35 0.35 0.34 0.35 0.36 0.37 0.39 0.40"}, "peaks_in_eV_(and_Mb)": {"r²SCAN, whole hole": "532.8 (0.85), 535.5 (0.96)", "r²SCAN, half a hole": "535.5 (1.15)", "LAK, whole hole": "532.6 (0.83), 535.4 (0.91), 541.9 (0.39)"}, "edge_eV": {"r²SCAN, whole hole": 531.71, "r²SCAN, half a hole": 531.52, "LAK, whole hole": 531.59}, "mean_energy_eV": {"r²SCAN, whole hole": 538.32, "r²SCAN, half a hole": 538.48, "LAK, whole hole": 538.27}}, "change_from_the_perfect_film_eV": {"edge": {"r²SCAN, whole hole": -0.43, "r²SCAN, half a hole": -0.74, "LAK, whole hole": -0.5}, "mean energy": {"r²SCAN, whole hole": -0.03, "r²SCAN, half a hole": -0.22, "LAK, whole hole": -0.04}}, "run_times": ["r²SCAN ground state, with core levels and field gradients, in VASP, 2 runs (161 to 162 atoms): 488 to 491 s each on 16 vCPUs (Intel Xeon).", "r²SCAN single point with a core hole, and its absorption at that density, in VASP, 2 runs (161 to 162 atoms): 1,469 to 1,832 s each on 16 vCPUs (AMD EPYC, Intel Xeon).", "r²SCAN single point with half a core hole, and its absorption at that density, in VASP, 2 runs (161 to 162 atoms): 1,757 to 1,891 s each on 16 vCPUs (Intel Xeon).", "LAK single point with a core hole, and its absorption at that density, in VASP, 2 runs (161 to 162 atoms): 1,618 to 2,306 s each on 16 vCPUs (Intel Xeon).", "LAK ground state, with core levels and field gradients, in VASP, 2 runs (161 to 162 atoms): 448 to 1,077 s each on 16 vCPUs (AMD EPYC)."]}